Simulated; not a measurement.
{"formula": "WCrRuPt", "space_group": "Pmmm", "property": "orbital make-up of the electronic states", "method": {"name": "r²SCAN, with Löwdin's projections of the states", "program": "our DFT code", "known_error": "In our tests on 61 crystals, our DFT code and VASP agreed within 0.05 eV on a centre and 1 point on a share nine times in ten, but another choice of orbitals often changes a share by 10 to 60% of itself, and typically moves a centre by 0.1 eV, or by 0.3 for an early metal's d and 0.7 for a metal's p."}, "notes": ["Our DFT code projects the states on free atoms' orbitals, made orthogonal by Löwdin's method, and our own script averages over energy, so counts and shares are approximate.", "A shell's centre is the mean energy of the middle 80% of its filled states, over all its element's atoms, and its marks are the means around their 10% and 90% points. Its count includes its share of the bonds, so a formally empty shell has one too.", "Energies are from the Fermi level, and states are counted down to −12 eV, or −17 for W 5d and Cr 3d. A shell may have gaps between its marks, so its centre is a mean and needn't be a level. Weight in a distant band can pull a mark far out, and the centre too.", "Densities of states are of both spins, and are converged to about 5%, except beside narrow peaks and in dips. Those at the Fermi level are averaged over about 0.1 eV, so beside a steep edge they take in its tail.", "The rest of the states lies in shells that aren't named, such as most elements' outer s, or in no orbital, as between the atoms. Most metals' empty p shells aren't projected on, so their neighbours' counts and shares take in part of that weight.", "These states are calculated without spin–orbit coupling, which would split Pt 5d and W 5d.", "The remaining notes are on the crystal's structure and ground state.", "r²SCAN puts the magnetic metals Cr, Fe and Co too low in energy beside many of their compounds, so one that has been made can seem unstable, most of all where that element is among its competing phases.", "r²SCAN can give a metal moments that are too large, or that the real one lacks, and can choose the wrong order."], "structure": {"cell": {"a": 3.771, "b": 3.799, "c": 3.959}, "sites": [["W", "1a", 0, 0, 0], ["Cr", "1d", 0.5, 0, 0.5], ["Ru", "1f", 0.5, 0.5, 0], ["Pt", "1g", 0, 0.5, 0.5]], "relaxed_in": "r²SCAN", "starting_structure": "a calculated one from the Alexandria database"}, "values": {"filled_shells": {"W 5d": {"electrons_per_atom": 4.8, "centre_eV": -3.25, "lower_mark_eV": -6.0, "upper_mark_eV": -0.8}, "Cr 3d": {"electrons_per_atom": 5.0, "centre_eV": -2.17, "lower_mark_eV": -5.3, "upper_mark_eV": -0.6}, "Ru 4d": {"electrons_per_atom": 7.3, "centre_eV": -2.99, "lower_mark_eV": -5.8, "upper_mark_eV": -0.9}, "Pt 5d": {"electrons_per_atom": 8.8, "centre_eV": -4.58, "lower_mark_eV": -6.2, "upper_mark_eV": -1.8}}, "states_at_the_fermi_level_per_eV_per_atom": 0.46, "mean_states_per_eV_per_atom_in_ranges_from_the_fermi_level": {"−1.5 to 0 eV": 0.93, "−0.3 to 0 eV": 0.52, "0 to 0.3 eV": 0.47, "0 to 1.5 eV": 0.89}, "shares_at_the_fermi_level_percent": {"Cr 3d": 35, "Ru 4d": 23, "W 5d": 23, "Pt 5d": 9, "the rest": 10}, "states_at_the_fermi_level_per_eV_per_atom_of_its_element": {"W 5d": 0.42, "Cr 3d": 0.65, "Ru 4d": 0.43, "Pt 5d": 0.17}}, "ground_state": {"method": "r²SCAN", "program": "our DFT code", "energy_above_hull_meV_per_atom": 146, "magnetic_order": "antiferromagnetic"}, "notes_on_the_results": {"notes": ["Within 1.5 eV of the Fermi level the density of states, per eV and atom and averaged over about 0.1 eV, is highest (1.26) at +0.95 eV. Within 1.5 eV of the Fermi level it is lowest (0.46) at +0.05 eV."]}, "run_times": {"this_property": ["Our DFT code, r²SCAN single point with density of states (8 atoms, 9×9×9 k-mesh, 17×17×17 k-mesh for the density of states, spin-polarised): 64 s on 16 vCPUs (Intel Xeon)."]}}